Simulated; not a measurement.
{"formula": "BaSe", "space_group": "Fm-3m", "property": "the electronic permittivity and Born charges in a chosen functional, on the same structure", "method": {"name": "the electrons' response, starting from the crystal as relaxed in r²SCAN+rVV10", "program": "our DFT code", "settings": {"functional": "pbesol"}, "run_in": "PBEsol", "as_run": ["Our DFT code calculated the response to a field by perturbation theory in PBEsol, on the structure from r²SCAN+rVV10."], "by_quantity": ["birefringence: PBEsol, on the structure from r²SCAN+rVV10, of the electrons alone, at long wavelengths; in size", "electronic permittivity: PBEsol, on the structure from r²SCAN+rVV10", "refractive index: PBEsol, on the structure from r²SCAN+rVV10, of the electrons alone, at long wavelengths"], "in_general": "Perturbation theory in the chosen functional, with no U, gives the electrons' response to a uniform field, with local fields and exchange and correlation. The structure and magnetic order stay the ground state's, so a difference between functionals is the electrons' alone. Against about 20 crystals' measurements, the mean permittivity in PBEsol was typically 10% high, in r²SCAN 4% high and in HSE06 2% off, more at narrow gaps. Our DFT code, or in a repeat VASP, gives the permittivity and the Born charges, and our own scripts impose the crystal's symmetry and the charges' sum rule, and take square roots for the indices."}, "notes": ["Our DFT code calculated the response to a field by perturbation theory in PBEsol, on the structure from r²SCAN+rVV10."], "structure": {"cell": {"a": 6.608}, "sites": [["Ba", "4a", 0, 0, 0], ["Se", "4b", 0.5, 0.5, 0.5]], "relaxed_in": "r²SCAN+rVV10", "starting_structure": "a measured one from the Crystallography Open Database"}, "values": {"electronic_permittivity_in_PBEsol": 5.41, "refractive_index_in_PBEsol": 2.325, "birefringence_in_PBEsol": 0}, "notes_on_the_results": {"notes": ["Electronic permittivity ε∞, with the ions held: 5.41. Well below the gap and above the vibrations, the mean gives a refractive index of 2.325.", "Born charges in e, as means over directions: Ba +2.58, Se −2.58."]}, "run_times": {"this_calculation": ["Our DFT code, PBEsol single point (2 atoms, 6×6×6 k-mesh): 1 s on 4 vCPUs (Intel Xeon).", "Our DFT code, PBEsol DFPT permittivity and Born charges with their ground state (2 atoms, 6×6×6 k-mesh, 6×6×6 k-mesh for the field's response in a reduced basis): 9 s on 4 vCPUs (Intel Xeon).", "Together these used 40 vCPU-seconds."]}}